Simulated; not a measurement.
{"formula": "BaPd2S3", "space_group": "P4_12_12", "property": "relaxed structure and formation energy", "method": {"name": "r²SCAN", "program": "dft", "known_error": "On compounds other than oxides and halides in our tests, it missed measured formation enthalpies by 0.06 eV per atom and volumes by 1.6% on average. Its competing phases and elements may have used any of our builds. Put on one zero, their energies agreed within 0.13 meV per atom in nine of ten, but about one magnetic run in fifty ended in another state."}, "notes": ["The hull is built from a list of measured and predicted phases of these elements, in the same method. Most of those were relaxed by a learned potential and then loosely by DFT, which in a few left the potential's cell as it was.", "In our tests the cohesive energies of 22 transition metals missed by 0.4 eV per atom on average, and a compound carries its elements' errors in proportion.", "A label such as S1 counts that element's sites, in the structure's order.", "Our list of phases has no other structure of this formula, so none was compared."], "caution": "Some of these results are doubtful; see the notes after them.", "values": {"formation_energy_eV_per_atom": -1.103, "energy_above_hull_meV_per_atom": 18, "cohesive_energy_eV_per_atom": 4.29, "band_gap_eV": 0.89, "gap_is_direct": false, "least_direct_gap_eV": 1.18, "density_g_per_cm3": 5.17, "volume_Å3_per_atom": 23.89, "magnetic_order": "none", "dimensions_of_bonding": 3, "is_polar": false, "nearest_neighbours_Å": {"Pd–S": 2.3, "Ba–S": 3.17}, "neighbours": {"Ba": "6 S (2 at 3.17, 2 at 3.33 and 2 at 3.47 Å) [BaS₆ octahedron, angles 77 to 102°]", "Pd": "4 S (1 at 2.30, 1 at 2.31 and 2 at 2.35 Å) [PdS₄ square, angles 86 to 94°]", "S1": "4 Pd (2 at 2.30 and 2 at 2.31 Å)", "S2": "2 Pd at 2.35 Å (92° apart) and 3 Ba (1 at 3.17, 1 at 3.33 and 1 at 3.47 Å)"}, "shortest_distances_of_other_pairs_Å": {"Pd–Pd": 3.38, "Ba–Pd": 3.64}, "lowest_mixture_of_other_formulas": [{"formula": "PdS", "space_group": "P4_2/m", "share_of_atoms": 0.667, "formation_energy_eV_per_atom": -0.467, "structure_is_from": "the Materials Project"}, {"formula": "BaS", "space_group": "Fm-3m", "share_of_atoms": 0.333, "formation_energy_eV_per_atom": -2.428, "structure_is_from": "the Materials Project"}], "energy_above_that_mixture_meV_per_atom": 18}, "structure": {"cell": {"a": 6.755, "c": 12.565}, "sites": [["Ba", "4a", 0.1934, 0.1934, 0], ["Pd", "8b", 0.0018, 0.2507, 0.3747], ["S", "4a", 0.749, 0.749, 0], ["S", "8b", 0.1832, 0.2522, 0.7499]], "relaxed_in": "r²SCAN", "before_relaxation": {"source": "a guess, made by putting other elements into a known structure and scaling its cell", "space_group": "P4_12_12", "cell": {"a": 6.773, "c": 12.364}, "sites": [["Ba", "4a", 0.1782, 0.1782, 0], ["Pd", "8b", 0.0064, 0.2492, 0.3752], ["S", "4a", 0.7406, 0.7406, 0], ["S", "8b", 0.1631, 0.2561, 0.7468]]}}, "notes_on_the_results": {"notes": ["DFT reaches this structure both by itself and after a learned potential has taken the relaxation's first steps. No distortion of lower symmetry was looked for, except any that an order of spins or orbitals brings, so the crystal may be unstable against one.", "In a separate calculation of its elastic constants at 0 K, a strain lowered the structure's energy, so it came out mechanically unstable. These values are for it undistorted.", "Through its 6 S, Ba shares edges with 4 Ba, and corners with 4 Ba (Ba–S–Ba 168°) and 12 Pd. Through its 4 S, Pd shares edges with 2 Pd, and corners with 6 Ba and 4 Pd (Pd–S–Pd 117 to 118°).", "The formation energy is relative to bcc Ba, fcc Pd (ferromagnetic in r²SCAN, unlike the real metal; the moments lower that metal by about 10 meV per Pd atom) and orthorhombic S₈.", "No moments survive from a start with parallel spins.", "The band gap is indirect, from Γ to a point near k = (0.31, 0.31, 0). The least direct gap lies at a point near k = (0.2, 0.04, 0). Here k is in the reciprocal axes of the conventional cell.", "At its size, the gap in r²SCAN is typically 20 to 40% too narrow, by our tests, and can be under half the real one."]}, "run_times": {"relaxation_and_ground_state": ["The learned potential PET-MAD, first guess at the structure, which DFT may not use (24 atoms): 13 s on 4 vCPUs (Intel Xeon).", "r²SCAN single point, 4 runs (24 atoms): from 29 s (64 k-points) to 45 s (16 k-points, spin-polarised) on 4 vCPUs (Intel Xeon), summing to 2.5 min.", "r²SCAN relaxation (24 atoms, 36 k-points, 6 steps): 24 s on 16 vCPUs (Intel Xeon).", "r²SCAN relaxation, 2 runs (24 atoms): 16 s (16 k-points, 2 steps) and 38 s (18 k-points, 4 steps) on 4 vCPUs (Intel Xeon).", "r²SCAN single point with band energies, 3 runs (24 atoms, 64 k-points): from 9 s (bands at 7 k-points) to 52 s (bands at 43 k-points) on 16 vCPUs, summing to 89 s.", "Together these used 44 vCPU-minutes."]}}